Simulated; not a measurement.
{"formula": "Cd4SeS3", "space_group": "Pmn2_1", "property": "point defect", "of": {"defect": "Fe on Cd's site", "site": ["Cd", "4b", 0.2439, 0.6624, 0.9828]}, "method": {"name": "HSE06 supercell at one k-point, with the atoms held where r²SCAN+rVV10 left them after a search in PBEsol, and corrected for its size", "program": "VASP 6.6.1, with our DFT code for the band gap and the permittivities, and pydefect 0.10.1 for the correction", "known_error": "Twelve levels of V to Ni in five semiconductors, none an oxide or halide, lay 0.2 eV too near the valence band on average and up to 0.75."}, "notes": ["Charges from +4 to −2 were calculated, in a supercell of 48 atoms whose images lie 9.9 Å apart. There, at one mean-value k-point, away from Γ, VASP relaxed 36 defect structures with PBEsol, and then, with r²SCAN+rVV10, the best at each charge that the defect held. A relaxation stops, often at its first step in the second functional, once it is predicted to gain under 4 meV more in the first or 8 meV in the second, and that gain is counted. One that runs out of steps may have up to 50 meV left. The size correction (after Kumagai and Oba) uses a static permittivity of 8.8 to 9.4 by axis. Of three sites it is on the one that is lowest at a charge of 0, by 0.05 and 0.15 eV in PBEsol. Its other charges were started only there, and on another site its levels may differ.", "Where Fe has a partly filled d or f shell, its levels are less sure, since its structures and spins come from semilocal functionals, and a hybrid too can misplace such a shell.", "An electron that might trap itself beside it wasn't sought. Only the nearest neighbours are listed, so longer bonds may be left out.", "The remaining notes are on the crystal's structure and ground state.", "The gap in r²SCAN+rVV10 is typically 20 to 30% too narrow, by our tests."], "structure": {"cell": {"a": 8.371, "b": 7.25, "c": 6.812}, "sites": [["Cd", "2a", 0, 0.163, 0], ["Cd", "2a", 0, 0.8217, 0.4838], ["Cd", "4b", 0.2439, 0.6624, 0.9828], ["Se", "2a", 0, 0.1649, 0.6116], ["S", "2a", 0, 0.8295, 0.1113], ["S", "4b", 0.2491, 0.3342, 0.1104]], "relaxed_in": "r²SCAN+rVV10", "starting_structure": "a calculated one from the Alexandria database"}, "values": {"host_band_gap_eV": 2.04, "stable_charges": [1, 0], "transition_levels": [{"charges": "+1/0", "above_valence_band_eV": 0.64, "below_conduction_band_eV": 1.4}]}, "ground_state": {"method": "r²SCAN+rVV10", "program": "our DFT code", "energy_above_hull_meV_per_atom": 2, "magnetic_order": "none"}, "notes_on_the_results": {"notes": ["VASP then ran HSE06 on three of the defect's structures and on the perfect cell, with the atoms held. Those are the states that were stable in r²SCAN or might become so, with any other spin that lay lowest in PBEsol but that neither of the two could hold, and the hybrid hasn't tested any other charge. The valence-band top is the perfect cell's highest level, moved by r²SCAN's step from its k-point to the true top, and the gap of 2.0 eV is HSE06's by our DFT code.", "As the Fermi level rises through the gap, the defect's charge goes from +1 to 0. (+1/0) lies 0.64 eV above the valence-band top and 1.40 eV below the conduction-band bottom. No negative state was found to be stable in the gap.", "Counting from the valence-band top, the study from r²SCAN+rVV10's energies, in the same gap, has (+1/0) at 1.08 eV.", "At a charge of 0, with four unpaired electrons and 96% of the atoms' spin on one Fe, it has 3 S at 2.35 Å and 1 Se at 2.48 Å, where Cd had 3 S at 2.53 Å and 1 Se at 2.63 Å. At a charge of +1, with five unpaired electrons and 87% of the atoms' spin on one Fe, it has 3 S at 2.29 Å and 1 Se at 2.42 Å, where Cd had 3 S at 2.53 Å and 1 Se at 2.63 Å.", "In HSE06 some of the charge is in a band at a charge of +2, so that state is left out."]}, "run_times": {"this_property": ["Our DFT code, r²SCAN single point, 2 runs (16 atoms): 15 s (24 k-points) and 40 s (96 k-points) on 4 vCPUs (AMD EPYC).", "Our DFT code, r²SCAN single point with band energies (16 atoms, 24 k-points, bands at 72 k-points): 18 s on 16 vCPUs (AMD EPYC).", "Our DFT code, r²SCAN single point with band energies (16 atoms, 24 k-points, bands at 5 k-points): 21 s on 4 vCPUs (AMD EPYC).", "Our DFT code, HSE06 single point (16 atoms, 36 k-points): 2.8 min on 16 vCPUs (AMD EPYC).", "Our DFT code, r²SCAN single point with band energies (16 atoms, 54 k-points, bands at 4 k-points): 33 s on 4 vCPUs (Intel Xeon Platinum 8259CL).", "Our DFT code, r²SCAN DFPT Γ-point phonons, permittivity and Born charges with their ground state (16 atoms, 36 k-points, 100-point k-mesh for the density and further k-points of its own for the field's response): 7.2 min on 4 vCPUs (Intel Xeon 6975P-C).", "pydefect, finite-size charge corrections, 40 runs: 2 to 3 s each on 4 vCPUs, summing to 85 s.", "Its runs, timed or not, include those on the perfect crystal, and the semilocal search for the defect's structures."]}}